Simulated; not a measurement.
{"formula": "Sr2IrCuGa4", "space_group": "Amm2", "property": "optical response and colour of a metal", "method": {"name": "r²SCAN", "program": "dft", "known_error": "In our tests on 21 metals, its reflectance near 633 nm missed the measured one by 4 percentage points in the median, but by 19 to 28 in copper, TiN and AuAl₂, and in an earlier test by 38 in VN."}, "notes": ["The spectrum is that of independent particles, without local fields or spin–orbit coupling. The free electrons' damping isn't calculated, but taken as 0.1 eV. The transitions between bands are smeared by 0.1 eV, and their lifetimes, which would smooth peaks and dips, are left out.", "A reflectance is a flat surface's at normal incidence, and the colour is that of its mirror reflection in daylight. They and ε are means over polarisations. The film is free-standing and has that mean ε, and the sunlight is AM1.5G. The sphere is far smaller than the wavelength, and a value for a range is a mean over photon energy.", "The lowest plasmon is taken as the first energy at which ε₁ rises through zero with an ε₂ under 2, or under 5 if that zero is sharp. The strongest peak of energy loss can lie far higher. Over 8 eV ε₁ often grazes zero, so the plasmon can be many eV wide, and another zero could have counted. Its energy hasn't been tested against measurement."], "values": {"unscreened_plasma_energy_of_free_electrons_eV": 3.93, "least_unscreened_plasma_energy_over_polarisations_eV": 3.24, "polarisation_of_plasmon_and_onset": "along b", "lowest_plasmon_eV": 13.04, "interband_onset_eV": null, "reflectance_percent": {"450 nm": 41, "550 nm": 52, "633 nm": 62, "650 nm": 63}, "permittivity_at_633_nm": {"ε1": -7.9, "ε2": 12}, "interband_ε2": {"0.5 eV": 64, "0.75 eV": 57, "1 eV": 34, "1.25 eV": 25, "1.5 eV": 20, "2 eV": 11, "3 eV": 9.7, "5 eV": 5.5}, "plasmonic_quality_−ε1/ε2_at_633_nm": 0.67, "colour_CIELAB": {"L*": 77, "a*": 7, "b*": 12, "C*": 14}, "sunlight_absorbed_by_an_opaque_piece_percent": 40, "daylight_through_a_10_nm_film_percent": 42, "width_of_hyperbolic_range_eV": 0.0, "absorption_of_a_small_sphere_in_water_um2_per_um3": {"400 to 700 nm": 24, "700 to 1350 nm": 5.4}, "mean_interband_ε2_from_800_to_2500_nm": 38}, "structure": {"cell": {"a": 7.193, "b": 4.124, "c": 11.355}, "sites": [["Sr", "2a", 0, 0, 0], ["Sr", "2b", 0.5, 0, 0.1043], ["Ir", "2a", 0, 0, 0.2721], ["Cu", "2b", 0.5, 0, 0.8308], ["Ga", "4c", 0.1947, 0, 0.7266], ["Ga", "4c", 0.313, 0, 0.3825]], "relaxed_in": "r²SCAN", "starting_structure": "a calculated one from the Open Quantum Materials Database"}, "ground_state": {"method": "r²SCAN", "program": "dft", "energy_above_hull_meV_per_atom": 42, "magnetic_order": "none"}, "notes_on_the_results": {"notes": ["The free electrons' plasma energy is 3.93 eV (3.5 along a, 4.8 along b and 3.2 along c). The plasmon is given for light polarised along b, where the crystal conducts best. With the transitions between bands, the lowest plasmon lies at 13.04 eV, where that polarisation's ε₁ rises through zero and ε₂, with the free electrons' part, is 0.57.", "Up to 8 eV, the mean ε₂ of the transitions between bands has a local peak of 10 at 3.4 eV. For light polarised along b, the ε₂ of the transitions between bands is already over 1 at 0.3 eV, the lowest energy that is looked at, so no onset is given. A clear window, in which it stays under 1 just above the plasmon, is looked for only where the plasmon lies under 5 eV.", "At 633 nm, by axis, ε is −9.3 + 11i along a, −11 + 12i along b and −3.4 + 13i along c. Depending on the polarisation, it reflects 66% along a, 69% along b and 53% along c, a contrast of 16 points.", "The absorption of a small sphere of it in water has no strong, clear peak between 0.5 and 5 eV, but rises to 88 μm² per μm³ by 5 eV. The sphere's plasmon needs ε₁ near −3.5 and a small ε₂.", "From 2.46 eV to 5.73 eV, ε₁ is negative for one polarisation and positive for another, and that is the widest of several such stretches. But to count as hyperbolic it has to be larger in size than ε₂ in both, and no such range is 0.05 eV wide. Within that stretch it comes nearest at 4.56 eV, where ε is −4.5 + 6.2i along a, −1.8 + 6.9i along b and 1.6 + 6.0i along c."]}, "run_times": {"this_property": ["r²SCAN single point with independent-particle optics (8 atoms, 384 k-points, 120 bands, k·p interpolation between the k-points): 2.5 min on 4 vCPUs (AMD EPYC)."]}}